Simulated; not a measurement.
{"formula": "ThNF", "space_group": "R-3m", "property": "point defect", "of": {"defect": "interstitial Th"}, "method": {"name": "DD-RSH-CAM supercell at one k-point, with the atoms held where r²SCAN left them after a search in PBEsol, and corrected for its size", "program": "VASP 6.6.1, with our DFT code for the band gap and the permittivities, and pydefect 0.10.1 for the correction"}, "notes": ["Charges from +4 to 0 were calculated, in a supercell of 66 atoms whose images lie 10.6 Å apart. There, at one mean-value k-point, away from Γ, VASP relaxed 13 defect structures with PBEsol, and then, with r²SCAN, the best at each charge that the defect held. A relaxation stops, often at its first step in the second functional, once it is predicted to gain under 4 meV more in the first or 8 meV in the second, and that gain is counted. One that runs out of steps may have up to 50 meV left. The size correction (after Kumagai and Oba) uses a static permittivity of 16 to 20 by axis.", "Each charge's spin was chosen at a k-point that splits degenerate levels, and in PBEsol unless another came close there, so a higher one may be the true one. Only its likeliest places were calculated, so a lower one may have been missed. Only the nearest neighbours are listed, so longer bonds may be left out.", "The remaining notes are on the crystal's structure and ground state.", "The gap in r²SCAN is typically 20 to 30% too narrow, by our tests."], "caution": "Some of these results are doubtful; see the notes after them.", "structure": {"cell": {"a": 4.008, "c": 20.323}, "sites": [["Th", "6c", 0, 0, 0.2387], ["N", "6c", 0, 0, 0.1223], ["F", "6c", 0, 0, 0.3681]], "relaxed_in": "r²SCAN", "starting_structure": "a calculated one from the Materials Project"}, "values": {"host_band_gap_eV": 3.93, "stable_charges": [4, 3, 2, 1, 0], "further_charges_may_be_stable": true, "transition_levels": [{"charges": "+4/+3", "above_valence_band_eV": 1.77, "below_conduction_band_eV": 2.16}, {"charges": "+3/+2", "above_valence_band_eV": 1.81, "below_conduction_band_eV": 2.13}, {"charges": "+2/+1", "above_valence_band_eV": 2.63, "below_conduction_band_eV": 1.3}, {"charges": "+1/0", "above_valence_band_eV": 2.89, "below_conduction_band_eV": 1.04}]}, "ground_state": {"method": "r²SCAN", "program": "our DFT code", "energy_above_hull_meV_per_atom": 0, "magnetic_order": "none"}, "notes_on_the_results": {"notes": ["VASP then ran DD-RSH-CAM on five of the defect's structures and on the perfect cell, with the atoms held. Those are the states that were stable in r²SCAN or might become so, with any other spin that lay lowest in PBEsol but that neither of the two could hold, and the hybrid hasn't tested any other charge. The valence-band top is the perfect cell's highest level, moved by r²SCAN's step from its k-point to the true top, and the gap of 3.9 eV is DD-RSH-CAM's by our DFT code. These values leave out spin–orbit coupling, which narrows the ground state's gap by 0.02 eV. DD-RSH-CAM's share of exact exchange falls from 100% at short range to 20% at long range, which is the inverse of the crystal's electronic permittivity, and is half way between at 0.3 Å. Where a band edge is made of f levels, DD-RSH-CAM's gap can be far too wide. In our tests of CeO₂ and ThO₂, whose f shells are empty, it is 5.0 and 7.3 eV, where HSE06 gives 3.6 and 6.1.", "As the Fermi level rises through the gap, the defect's charge goes from +4 to +3, then +2, then +1, then 0. (+4/+3) lies 1.77 eV above the valence-band top and 2.16 eV below the conduction-band bottom. (+3/+2) lies 1.81 eV above the valence-band top and 2.13 eV below the conduction-band bottom. (+2/+1) lies 2.63 eV above the valence-band top and 1.30 eV below the conduction-band bottom. (+1/0) lies 2.89 eV above the valence-band top and 1.04 eV below the conduction-band bottom. No negative state was found to be stable in the gap.", "Counting from the valence-band top, the study from r²SCAN's energies, in HSE06's gap of 3.3 eV, has (+4/+3) at 1.44 eV; (+3/+2) at 1.47 eV; (+2/+1) at 2.23 eV; (+1/0) at 2.42 eV. That puts (+4/+3) 1.85 eV, (+3/+2) 1.82 eV, (+2/+1) 1.06 eV and (+1/0) 0.87 eV below HSE06's conduction-band bottom.", "At a charge of +4, it has 2 N at 2.29 Å and 6 F at 2.41 Å. At a charge of +3, with one unpaired electron and 50% of the atoms' spin on one Th, it has 2 N at 2.37 Å and 6 F at 2.42 Å. At a charge of +2, with two unpaired electrons and 50% of the atoms' spin on one Th, it has 2 N at 2.44 Å and 6 F at 2.44 Å. At a charge of +1, with one unpaired electron and 49% of the atoms' spin on one Th, it has 2 N at 2.45 Å and 6 F at 2.46 Å. At a charge of 0, it has 2 N at 2.47 Å and 6 F at 2.47 Å.", "Where Th has a partly filled d or f shell, its levels are less sure, since its structures and spins come from semilocal functionals, and a hybrid too can misplace such a shell. Much of the conduction-band bottom lies on Th, whose 5f levels r²SCAN misplaces, so the defect's levels are less sure than usual. No run was made at a negative charge, since the search stops where PBEsol shows no level of the defect's own for more electrons, so such a state isn't ruled out.", "The charge +3 is stable by only 0.02 eV, which is within this method's error, so it may not be stable at all."], "on_the_method": {"known_error": "This sort of defect wasn't checked systematically, but donors' levels deeper than 0.1 eV were 0.4 eV from measured ones on average, and anion vacancies' 0.2 eV."}}, "run_times": {"this_property": ["Our DFT code, r²SCAN DFPT permittivity and Born charges with their ground state (6 atoms, 196 k-points, further k-points of its own for the field's response): 18 s on 4 vCPUs (AMD EPYC).", "Our DFT code, RPA@r²SCAN dielectric matrix at one q-point with its ground state (6 atoms, 4 k-points, 846 empty bands, 150 eV screening cutoff): 4 s on 4 vCPUs (AMD EPYC).", "Our DFT code, DD-RSH-CAM single point (6 atoms, 108 k-points): 15 s on 16 vCPUs (Intel Xeon).", "Our DFT code, DD-RSH-CAM's screened stand-in single point with band energies (6 atoms, 108 k-points, bands at 1 k-point): 18 s on 16 vCPUs (Intel Xeon).", "Our DFT code, r²SCAN single point (6 atoms, 108 k-points): 3 s on 4 vCPUs (AMD EPYC).", "Our DFT code, HSE06 single point with band energies (6 atoms, 108 k-points, bands at 1 k-point): 15 s on 16 vCPUs (Intel Xeon).", "Our DFT code, r²SCAN single point with band energies (6 atoms, 196 k-points, bands at 4 k-points): 8 s on 4 vCPUs (Intel Xeon).", "Our DFT code, r²SCAN DFPT Γ-point phonons, permittivity and Born charges with their ground state (6 atoms, 196 k-points, further k-points of its own for the field's response): 20 s on 16 vCPUs (Intel Xeon).", "pydefect, finite-size charge corrections, 19 runs: 2 to 3 s each on 4 vCPUs, summing to 41 s.", "Its runs, timed or not, include those on the perfect crystal, and the semilocal search for the defect's structures."]}}